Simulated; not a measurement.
{"formula": "CaEu2B10O19", "space_group": "C2", "property": "refractive index and optical absorption", "method": {"name": "r²SCAN by independent particles, moved to HSE06's gap, without excitons, local fields, phonons or spin–orbit coupling", "program": "dft", "known_error": "We have no test on magnets, and in our tests on 54 other crystals with direct gaps over 1.2 eV, it missed the refractive index measured below the gap by 3% on average."}, "notes": ["Spin–orbit coupling, which is left out, splits a partly filled f shell, and may change the gap and this spectrum markedly.", "The onsets share the error of HSE06's gap. We have no test on trivalent europium, whose empty 4f level may set the gap, and in our tests on three chalcogenides of divalent europium, whose gaps start from 4f levels, HSE06 was 1 to 1.5 eV narrower than the measured gap.", "Coordinates of k are in the reciprocal axes of the conventional cell.", "The remaining notes are on the crystal's structure and ground state.", "r²SCAN puts Eu's filled 4f levels too high, which narrows the gap of a compound of divalent Eu or closes it, and its volume can be 5% too small. It also binds trivalent Eu too weakly, by about 0.6 eV for each Eu atom beyond its usual error, in our test against measurement.", "Beside the open 4f shell of trivalent Ce, Eu or Yb, the gap in r²SCAN usually opens at the 4f levels, and was 4 to 8 times too narrow in our tests on five oxides.", "r²SCAN can choose the wrong magnetic order, or give one to a crystal that really has none."], "caution": "Some of these results are doubtful; see the notes after them.", "structure": {"cell": {"a": 10.896, "b": 6.51, "c": 9.016, "beta": 91.77}, "sites": [["Ca", "2a", 0, 0.0059, 0], ["Eu", "4c", 0.1577, 0.182, 0.6434], ["B", "4c", 0.0424, 0.5114, 0.3416], ["B", "4c", 0.0726, 0.8811, 0.3745], ["B", "4c", 0.1109, 0.7502, 0.7708], ["B", "4c", 0.1768, 0.2029, 0.2952], ["B", "4c", 0.2336, 0.2119, 0.0271], ["O", "2b", 0, 0.9555, 0.5], ["O", "4c", 0.0106, 0.899, 0.7549], ["O", "4c", 0.0735, 0.31, 0.3715], ["O", "4c", 0.0701, 0.5422, 0.7211], ["O", "4c", 0.1178, 0.6663, 0.3884], ["O", "4c", 0.147, 0.1897, 0.1363], ["O", "4c", 0.1455, 0.7438, 0.9297], ["O", "4c", 0.1842, 0.0021, 0.3678], ["O", "4c", 0.1936, 0.1941, 0.8853], ["O", "4c", 0.212, 0.8205, 0.6812]], "relaxed_in": "r²SCAN", "starting_structure": "a guess, made by putting other elements into another crystal's structure, and relaxing or resizing it with learned potentials"}, "values": {"refractive_index_at_long_wavelengths": 1.76, "electronic_permittivity": 3.09, "refractive_index_at_589_nm": 1.89, "refractive_index_at_589_nm_by_polarisation": {"at 28° from a": 1.77, "along b": 1.82, "at 29° from c": 2.07}, "birefringence_at_long_wavelengths": 0.154, "birefringence_at_589_nm": 0.294, "abbe_number": null, "onset_of_direct_absorption_at_1_per_μm_eV": 2.5, "onset_above_band_gap_eV": 0.0, "onset_of_direct_absorption_at_10_per_μm_eV": 2.53, "direct_absorption_at_589_nm_per_μm": 0, "efficiency_of_an_ideal_solar_cell_0.5_μm_thick_by_direct_absorption_percent": 12.6}, "ground_state": {"method": "r²SCAN", "program": "dft", "energy_above_hull_meV_per_atom": 3, "magnetic_order": "ferromagnetic", "kind_of_order_is_decided_in_this_method": false}, "notes_on_the_results": {"notes": ["Every transition is moved up by 2.19 eV, which makes the least direct gap 2.50 eV, as in HSE06. That is also its band gap.", "The transition across r²SCAN's least direct gap, at the zone-boundary point k = (0.5, 0.5, −0.5), is forbidden or nearly so: its Kane energy 2|p|²/m is under 0.01 eV. No transition at that point up to 3.0 eV higher has a mean Kane energy of 1 eV. But absorption is strong just above that gap, so the transition across the least direct gap doesn't describe the edge.", "The polarisations' onsets lie close together: their spread, from where one reaches 1 per μm to where all do, is 0.02 eV.", "Up to 9 eV, the mean ε₂, smoothed by 0.1 eV, has peaks of 1.9 at 2.7 eV and 0.41 at 3.9 eV.", "The mean index rises by 0.4727 from 656 to 486 nm, for an Abbe number of 1.9, which doesn't count, since the crystal absorbs at or near those wavelengths.", "Sunlight (AM1.5G) offers 6.3 mA/cm² above the band gap of 2.50 eV, of which a film 500 nm thick on a mirror, with no reflection at its front, absorbs 6.2. With only the radiative loss of a perfect absorber with that gap, a film's efficiency would be 12.6%. That is as uncertain as the absorption near the edge.", "The shift exceeds the gap that it corrects, so the strength of the absorption near the edge is uncertain. Where that absorption is strong, the index is uncertain too, even at long wavelengths. In a magnet one shift for all transitions is crude, and those within an ion's own shell, which colour many such crystals, are missing. r²SCAN misplaces the f levels of Eu, so the transitions from or to them are unreliable.", "The remaining notes are on the crystal's structure and ground state.", "Its Eu has a moment of about 6 μB, which marks it as trivalent, or nearly so. The real trivalent ion has no moment in its ground state, since its orbital moment, which is left out here, cancels its spin. r²SCAN also puts its one empty majority-spin 4f level at or just above the Fermi level, which closes any real gap or makes it far too narrow.", "The magnetic order is undecided, since the lowest states are too close to rank with confidence.", "The gap depends on the order: in r²SCAN and on the same k-points, another state, with opposed spins and no net moment, has a gap that is 0.07 eV wider."]}, "run_times": {"this_property": ["HSE06 single point with band energies (32 atoms, 24 k-points, bands at 4 k-points, spin-polarised): 2.6 min on 16 vCPUs (Intel Xeon).", "r²SCAN single point with independent-particle optics (32 atoms, 120 k-points, 60-point k-mesh for the optics, 207 bands, k·p interpolation between the k-points, spin-polarised): 3.1 min on 16 vCPUs (Intel Xeon).", "r²SCAN single point with independent-particle optics (32 atoms, 120 k-points, 1 k-point for the optics, 65 empty bands, spin-polarised): 13 min on 16 vCPUs (Intel Xeon).", "Together these used 5.1 vCPU-hours."]}}